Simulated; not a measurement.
{"formula": "C14H14ClN", "space_group": "P-1", "property": "Bader charges", "method": {"name": "r²SCAN+rVV10, with Bader's analysis of the density", "program": "our DFT code", "known_error": "In our tests on over 100 crystals, our DFT code's and VASP's mean charges of an element differed by 0.01 e in the median, and by about 0.3 e at most, in perchlorates, where our DFT code's match a calculation with all the electrons."}, "notes": ["Sites are numbered by element in the order of the structure's list, and are given only where an element's atoms differ by 0.05 e or more.", "A Bader charge is not an oxidation state: in a salt it's usually smaller, and in an alloy it also counts how the atoms share the space.", "Our own script averages the atoms' charges, and gives any maximum of the density on a bond between two like atoms of a non-metal or metalloid to those atoms.", "The remaining notes are on the crystal's structure and ground state.", "In a crystal of molecules, the gap in r²SCAN+rVV10 was typically 35 to 45% narrower than by G₀W₀ in our tests."], "values": {"mean_charges_e": {"C": 0.08, "H": 0.03, "N": -1.29, "Cl": -0.24}, "charges_of_unlike_sites_e": {"C1": -0.04, "C2": -0.03, "C3": -0.04, "C4": 0.02, "C5": 0.52, "C6": 0.02, "C7": 0.03, "C8": -0.04, "C9": 0.0, "C10": 0.03, "C11": 0.62, "C12": 0.01, "C13": 0.02, "C14": 0.02, "H1": 0.09, "H2": 0.03, "H3": 0.06, "H4": 0.06, "H5": 0.03, "H6": 0.03, "H7": -0.02, "H8": 0.0, "H9": 0.0, "H10": 0.03, "H11": 0.06, "H12": 0.0, "H13": 0.02, "H14": 0.0}, "mean_basin_volumes_Å3": {"C": 9.3, "H": 6.5, "N": 15.6, "Cl": 30.0}}, "structure": {"cell": {"a": 7.926, "b": 8.458, "c": 8.857, "alpha": 93.09, "beta": 94.78, "gamma": 113.97}, "sites": [["C", "2i", -0.0105, 0.1654, 0.1551], ["C", "2i", 0.0304, 0.1572, 0.3073], ["C", "2i", 0.1332, 0.2346, 0.0622], ["C", "2i", 0.2087, 0.7979, 0.3549], ["C", "2i", 0.2168, 0.2173, 0.3728], ["C", "2i", 0.2296, 0.6406, 0.4195], ["C", "2i", 0.2761, 0.8346, 0.1991], ["C", "2i", 0.316, 0.2914, 0.1222], ["C", "2i", 0.3622, 0.2828, 0.278], ["C", "2i", 0.4196, 0.681, 0.4974], ["C", "2i", 0.4226, 0.2589, 0.5861], ["C", "2i", 0.4469, 0.2477, 0.7546], ["C", "2i", 0.4548, 0.6674, 0.6501], ["C", "2i", 0.4842, 0.8892, 0.1968], ["H", "2i", 0.0772, 0.8972, 0.6188], ["H", "2i", 0.0618, 0.7747, 0.3477], ["H", "2i", 0.1539, 0.8808, 0.894], ["H", "2i", 0.0992, 0.2414, 0.9423], ["H", "2i", 0.1295, 0.59, 0.5008], ["H", "2i", 0.193, 0.5367, 0.327], ["H", "2i", 0.2013, 0.7174, 0.1195], ["H", "2i", 0.2386, 0.9364, 0.1561], ["H", "2i", 0.2831, 0.9135, 0.4356], ["H", "2i", 0.3109, 0.2187, 0.7925], ["H", "2i", 0.4263, 0.3426, 0.0504], ["H", "2i", 0.4379, -0.0117, 0.7314], ["H", "2i", 0.4562, 0.6251, 0.1891], ["H", "2i", 0.482, 0.0853, 0.9193], ["N", "2i", 0.25, 0.2102, 0.5243], ["Cl", "2i", 0.2737, 0.5907, 0.7631]], "relaxed_in": "r²SCAN+rVV10", "starting_structure": "a measured one from the Crystallography Open Database"}, "ground_state": {"method": "r²SCAN+rVV10", "program": "our DFT code", "energy_above_hull_meV_per_atom": 176, "magnetic_order": "none"}, "notes_on_the_results": {"notes": ["The remaining notes are on the crystal's structure and ground state.", "Its volume ends 9% smaller than in the measured structure from which it began. The calculation leaves out thermal and zero-point expansion."]}, "run_times": {"this_property": ["Our DFT code, r²SCAN+rVV10 single point with Bader charges (60 atoms, 96 k-points): 29 s on 16 vCPUs (AMD EPYC)."]}}